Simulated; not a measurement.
{"formula": "FeNi4Pt4", "space_group": "I4/mmm", "property": "magnetocrystalline anisotropy and orbital moments", "method": {"name": "r²SCAN with spin–orbit coupling, in the projected form, by second variation, summed by tetrahedra", "program": "dft", "known_error": "On 20 ferromagnetic metals in our tests, given their measured structures and orders, it had the measured easy direction for 16 and the anisotropy constant within a factor of two for 10, but another order can reverse its sign. r²SCAN has no unique form for spins that can tilt. On 60 random magnets with small cells, in the DFT code but with smearing, older PAW data and coarser k-meshes, the spin–orbit part in its multicollinear form, which we trust less, differed from the projected form's by a median of 21%, and had the other sign for 6. In the projected form, second variation came within 10% of self-consistent runs for 56 of the 58 of those that had both."}, "notes": ["The anisotropy is for 0 K, and includes the dipolar energy. We haven't tested the orbital moments against measurements.", "The remaining notes are on the crystal's structure and ground state.", "r²SCAN can give a metal moments that are too large, or that the real one lacks, and can choose the wrong order."], "caution": "Some of these results are doubtful; see the notes after them.", "structure": {"cell": {"a": 7.868, "c": 3.775}, "sites": [["Fe", "2a", 0, 0, 0], ["Ni", "8h", 0.3389, 0.3389, 0], ["Pt", "8i", 0.3198, 0, 0]], "relaxed_in": "r²SCAN", "starting_structure": "a calculated one from the Alexandria database"}, "values": {"anisotropy_constant_MJ_per_m3": -0.87, "anisotropy_energy_meV_per_magnetic_atom": -0.13, "easy_plane_at_right_angles_to": "c", "direction_is_clear_of_the_k_point_error": true, "field_that_turns_it_out_of_the_plane_T": 2.7, "spin_magnetisation_T": 0.8, "orbital_moments_μB": {"spins along c": {"Fe": 0.068, "Ni": 0.033, "Pt": 0.083}, "spins along a": {"Fe": 0.058, "Ni": 0.018, "Pt": 0.093}}}, "ground_state": {"method": "r²SCAN", "program": "dft", "energy_above_hull_meV_per_atom": 0, "magnetic_order": "ferromagnetic"}, "notes_on_the_results": {"notes": ["Spin–orbit coupling is added to the collinear state by second variation. In r²SCAN the spin moments within atomic spheres are Fe 3.34, Ni 0.93, Pt 0.36 μB. The magnetic atoms are taken to be those of Fe and Ni.", "The spins lie in the plane at right angles to c. Along c they cost 0.127 meV per magnetic atom more, so K = −0.87 MJ/m³, to within about 0.17 from the k-points and how they are summed.", "In meV per magnetic atom, the energy along a less that along c is made of −0.113 from spin–orbit coupling in second variation with smearing, −0.023 from removing the smearing and +0.008 from the dipolar fields between the atoms (without a sample's shape). Half the change in each element's spin–orbit energy is Fe +0.206, Ni +0.069, Pt −0.380. That splits what two elements cause together equally between them, and would add up to the first part if second order were exact.", "Orbital moments are means over a site's atoms, projected on orthogonalised (Löwdin) atomic orbitals, in second variation, and positive where parallel to the atom's spin.", "As a magnet it has no easy axis, and so no magnetic hardness.", "The elements' parts nearly cancel, so second variation may be far off a self-consistent result.", "The dipolar part is summed over the spin density of the run without spin–orbit coupling. It leaves out each atom's field on itself, taking an atom to be all the points that lie nearest to it.", "In its projected form, r²SCAN sees the spin density only along the direction that is being tested, so a tilt of the spins away from that direction has no exchange field.", "The finest k-mesh has 9,720 points. The directions' energies are summed on it by tetrahedra, which have no smearing but converge more slowly with the k-mesh. The density, the spin and orbital moments and the elements' shares have a Gaussian smearing of 0.1 eV. The PAW data and the cutoff, of 627 eV, are the defaults of the DFT code."]}, "run_times": {"this_property": ["r²SCAN single point (9 atoms, 360 k-points, spin-polarised): 58 s on 4 vCPUs (Intel Xeon).", "NumPy and SciPy, dipolar sum over the spin density: 11 s on 4 vCPUs (Intel Xeon).", "r²SCAN single point with force-theorem magnetic anisotropy, continued from the converged state, 2 runs (9 atoms, 360 k-points, spin-polarised): 8.2 min (2,880-point k-mesh for the non-self-consistent bands) and 18 min (9,720-point k-mesh for the non-self-consistent bands) on 4 vCPUs (Intel Xeon).", "Together these used 1.9 vCPU-hours."]}}